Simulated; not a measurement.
{"formula": "Nb6InGa", "space_group": "R-3", "property": "electric field gradients and quadrupole couplings", "method": {"name": "r²SCAN", "program": "dft", "known_error": "In our tests on 74 crystals, 83 quadrupole couplings of various elements lay typically 10% from the measured ones, and within 25% four times in five, though small ones can be far off."}, "notes": ["The gradients are for atoms at rest. Vzz is the tensor's principal value of largest size. A coupling is the size of eQVzz/h, for the isotope's tabulated quadrupole moment Q (Stone, IAEA, INDC(NDS)-0833, 2021).", "Spin–orbit coupling is left out, which can move the gradients at and beside In. In our tests it moved some heavy elements' by next to nothing, and Bi's in Bi₂Se₃ by over half."], "caution": "Some of these results are doubtful; see the notes after them.", "values": {"sites": {"Nb": {"Vzz_1e21_V_per_m2": 10.5, "asymmetry": 0.17, "isotope": "93Nb", "quadrupole_coupling_size_MHz": 81.2, "highest_NQR_line_MHz": 13.5}, "In": {"Vzz_1e21_V_per_m2": 0.3, "asymmetry": 0.0, "isotope": "115In", "quadrupole_coupling_size_MHz": 5.59, "highest_NQR_line_MHz": 0.932}, "Ga": {"Vzz_1e21_V_per_m2": -1.8, "asymmetry": 0.0, "Vzz_axis": "along c", "isotope": "69Ga", "quadrupole_coupling_size_MHz": 7.43, "highest_NQR_line_MHz": 3.71}}}, "structure": {"cell": {"a": 7.388, "c": 9.114}, "sites": [["Nb", "18f", 0.0001, 0.2457, 0.7429], ["In", "3a", 0, 0, 0], ["Ga", "3b", 0, 0, 0.5]], "relaxed_in": "r²SCAN", "starting_structure": "a calculated one from the Alexandria database"}, "ground_state": {"method": "r²SCAN", "program": "dft", "energy_above_hull_meV_per_atom": 48, "magnetic_order": "none"}, "notes_on_the_results": {"notes": ["By Löwdin's projections, Ga's p orbital along the axis of Vzz holds 0.85 electrons, and the two across it 0.83 each on average. These counts move charge from anions to cations, so they compare only between sites with like neighbours, and to about 0.03 electron. In our tests an imbalance of under 0.2 electron followed the gradient poorly.", "At Nb and In, a coarser mesh of k-points may change the gradient by up to a quarter, or by 0.04 × 10²¹ V/m² where it is small."]}, "run_times": {"this_property": ["r²SCAN single point with electric field gradients, 2 runs (8 atoms): 12 s (1,372 k-points) and 13 s (2,662 k-points) on 16 vCPUs (AMD EPYC).", "r²SCAN single point (8 atoms, 686 k-points): 29 s on 4 vCPUs (AMD EPYC).", "Together these used 8.6 vCPU-minutes."]}}